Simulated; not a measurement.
{"formula": "NaLi5F6", "space_group": "C2/m", "property": "Bader charges", "method": {"name": "r²SCAN, with Bader's analysis of the density", "program": "our DFT code", "known_error": "In our tests on over 100 crystals, our DFT code's and VASP's mean charges of an element differed by 0.01 e in the median, and by about 0.3 e at most, in perchlorates, where our DFT code's match a calculation with all the electrons."}, "notes": ["A Bader charge is not an oxidation state: in a salt it's usually smaller, and in an alloy it also counts how the atoms share the space.", "Our own script averages the atoms' charges, and gives any maximum of the density on a bond between two like atoms of a non-metal or metalloid to those atoms.", "The remaining notes are on the crystal's structure and ground state.", "The gap of a halide in r²SCAN is typically 25 to 35% too narrow, by our tests."], "structure": {"cell": {"a": 5.04, "b": 8.752, "c": 5.022, "beta": 109.39}, "sites": [["Na", "2a", 0, 0, 0], ["Li", "2d", 0, 0.5, 0.5], ["Li", "4g", 0, 0.3322, 0], ["Li", "4h", 0, 0.1708, 0.5], ["F", "4i", 0.2636, 0, 0.7333], ["F", "8j", 0.2368, 0.3231, 0.7451]], "relaxed_in": "r²SCAN", "starting_structure": "a calculated one from the Alexandria database"}, "values": {"mean_charges_e": {"Na": 0.88, "Li": 0.91, "F": -0.91}, "mean_basin_volumes_Å3": {"Na": 6.7, "Li": 2.9, "F": 13.9}}, "ground_state": {"method": "r²SCAN", "program": "our DFT code", "energy_above_hull_meV_per_atom": 31, "magnetic_order": "none"}, "run_times": {"this_property": ["Our DFT code, r²SCAN single point with Bader charges (12 atoms, 360 k-points): 13 s on 4 vCPUs (Intel Xeon)."]}}